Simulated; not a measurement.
{"material": "amorphous SiO₂/largely crystalline HfO₂ with an oxide layer of 75% Ba and 25% Ti", "family": "dipole layers between amorphous silica and largely crystalline hafnia", "design": {"dopant": "Ba", "codopant": "Ti", "share": 25}, "added_cations_1e14_per_cm2": {"Ba": 5.44, "Ti": 1.81}, "method": "Learned potentials made this structure. NEP89 quenched the two films, and PET-MAD relaxed them, and then, with every mass set to 25 u, melted the middle of the stack at 5000 K, held it at 3200 K for 4.5 ps, cooled it to 1400 K in 9 ps and then to 100 K, and relaxed it. r²SCAN at 500 eV (PAW, Γ point, dipole correction) then relaxed it for up to 12 steps, towards 0.12 eV/Å. Atoms tagged 0 stayed where the potentials put them, and those tagged 2 moved as one body. The undoped stacks' and crystalline oxides' values were calculated beforehand in the DFT code, with the same PAW files. A threshold shift is the vacuum step of a blank, which is the same stack with a layer of HfO₂, less this stack's.", "check_against_measurements": "This method missed its check: for six elements, differences between mean shifts were 0.32 V off, where 0.25 was allowed and predicting no change gives 0.44. That supports a large change's direction, and not its size. The other quantities are unchecked. No measured shift was compared for Ba. Measured with Ti alone, in other stacks: about +0.25 V for 1 nm of its oxide (Maeng et al., Applied Physics Letters 96, 082905, 2010).", "limits": "There is no silicon channel, gate metal or fixed charge, and the layer was put at the interface by hand. The potentials have no explicit long-range electrostatics. PET-MAD's energies favour large dipoles more than r²SCAN's do, so it probably exaggerates differences between layers. The slab's free faces can set its gap. The melt's height is fixed by an assumed volume for each oxide, which the added thickness mostly repeats.", "note": "This is one small glass. Its step scatters from glass to glass by 0.6 to 1.2 V, depending on the layer, so only the mean of many is a prediction. A state's shares are as the DFT code divides it among the atoms, and another division would give other shares.", "zero_of_the_shifts": "The blank only adds HfO₂ to HfO₂, which should shift nothing, yet its vacuum step lies 0.26 ± 0.05 V from that of the stack with no layer, for an unknown cause. So the zero of these shifts is unsure by about that much, and those from the blank were mostly more negative than the measured ones.", "threshold_shift_of_all_cells_V": {"mean": -1.033, "standard_error": 0.081, "cells": 127, "mean_from_the_stack_with_no_layer": -0.768}, "r2SCAN": {"vacuum_step_hafnia_less_silica_eV": 0.478, "slab_gap_eV": 3.04, "highest_filled_state_shares": {"Si": 0.0, "O": 0.95, "Hf": 0.04, "Ba": 0.0, "Ti": 0.0}, "lowest_empty_state_shares": {"Si": 0.01, "O": 0.21, "Hf": 0.02, "Ba": 0.01, "Ti": 0.76}, "threshold_shift_V": -1.745, "largest_force_left_eV_per_angstrom": 0.057, "dopants": {"Ba": {"effective_coordination_number": 5.82, "oxygen_bond_angstrom": 2.672, "share_of_its_oxygens_on_Si": 0.31, "share_of_its_oxygens_on_Hf": 0.65}, "Ti": {"effective_coordination_number": 3.93, "oxygen_bond_angstrom": 1.806, "share_of_its_oxygens_on_Si": 0.29, "share_of_its_oxygens_on_Hf": 0.57}}, "Si_O_Si_bridges": 45, "oxygens_on_one_Si": 6, "O_O_bonds": 0}, "structure_from_the_learned_potentials": {"cell_angstrom": [10.5, 10.5, 30.0], "elements": "Si O Si O O O O O O Si O O Si O O O Si O O O Si O O O Si O O O O O Si O Si Si Si Si Si Si O O O O O Si Si O O O Si O O Si O Si Si O O Si O Si O O O O Si O O O O O Si O O O O Hf O O O O Hf O O Hf O Hf Hf O O O O O Hf O Hf O Hf O Hf Hf Hf O Hf O Hf O Hf O Hf O O Hf O O Hf O Hf O O O O O O Hf Hf Hf Hf O O O O Hf O O O O O O O O O Hf O O O O O O Ba Ba O Ba Ti O Ti O O O Ba Ba O Ba", "tags": "110101100111101110000000111110101111000111001001001010011001101110010001122221121222121211112112111212122211222112112211121112211222222211112212111111111111111111", "positions_angstrom": [[0.89, 3.595, 11.484], [9.704, 1.367, 13.984], [9.562, 9.841, 6.735], [10.435, 7.155, 11.789], [8.583, 8.67, 6.127], [1.188, 2.137, 12.156], [2.913, 0.339, 12.928], [3.155, 3.699, 8.29], [9.185, 4.072, 6.03], [3.372, 5.344, 11.732], [2.401, 0.419, 10.283], [10.471, 9.914, 12.015], [7.833, 7.739, 9.91], [2.905, 9.26, 8.022], [3.996, 8.824, 10.31], [5.781, 3.349, 10.149], [2.636, 9.431, 9.638], [1.441, 1.63, 7.725], [7.373, 2.01, 6.209], [2.531, 6.176, 7.74], [7.741, 3.559, 6.661], [5.068, 5.57, 8.019], [2.299, 7.861, 5.799], [6.284, 1.317, 8.481], [9.502, 10.47, 13.259], [1.204, 3.188, 9.972], [9.109, 8.72, 10.145], [3.73, 2.29, 11.412], [5.775, 0.089, 11.173], [8.574, 0.166, 7.751], [5.29, 9.047, 11.225], [7.752, 3.458, 8.316], [4.099, 7.547, 13.663], [6.931, 2.525, 9.355], [5.101, 3.089, 11.604], [6.99, 1.011, 11.731], [7.122, 0.737, 7.224], [2.515, 6.272, 6.122], [0.587, 4.054, 7.745], [2.971, 8.401, 14.489], [6.213, 2.265, 12.512], [3.488, 5.598, 10.148], [2.121, 0.061, 5.821], [1.067, 1.28, 6.156], [9.29, 5.93, 11.827], [4.037, 5.784, 5.645], [10.129, 0.573, 5.822], [1.32, 8.601, 10.115], [3.575, 5.255, 8.574], [0.416, 9.106, 7.246], [4.684, 4.515, 12.255], [7.108, 8.424, 6.825], [9.982, 4.405, 11.648], [5.492, 5.781, 6.459], [1.964, 9.177, 6.696], [6.55, 8.109, 10.847], [4.974, 8.66, 12.789], [1.657, 3.068, 8.462], [7.347, 8.009, 8.385], [2.501, 1.261, 11.681], [8.332, 6.281, 10.507], [6.373, 9.893, 6.666], [3.266, 6.713, 12.559], [1.99, 4.609, 12.098], [10.479, 8.62, 11.021], [0.985, 2.749, 5.447], [1.237, 5.369, 5.574], [7.797, 1.764, 10.53], [6.233, 7.219, 6.193], [6.572, 4.59, 6.133], [0.334, 4.105, 6.144], [8.627, 5.958, 13.279], [5.853, 1.621, 18.792], [2.325, 8.195, 22.732], [0.562, 3.261, 24.547], [4.074, 7.081, 23.019], [5.819, 5.675, 22.533], [2.706, 1.382, 18.699], [4.178, 9.646, 20.824], [7.578, 0.454, 24.484], [5.882, 0.3, 20.404], [4.07, 3.265, 24.546], [0.568, 0.452, 24.49], [4.067, 1.83, 23.021], [2.158, 0.437, 15.833], [0.574, 7.078, 23.026], [9.342, 5.631, 20.448], [7.566, 3.264, 24.543], [9.776, 6.399, 18.617], [5.696, 4.199, 18.571], [0.59, 1.214, 20.85], [0.444, 4.44, 19.968], [9.316, 4.414, 24.12], [9.486, 9.242, 14.294], [5.893, 5.526, 20.273], [2.312, 0.418, 22.535], [9.14, 0.48, 20.361], [2.192, 9.283, 19.268], [7.572, 3.052, 18.346], [2.316, 4.413, 24.121], [2.411, 0.38, 20.45], [5.818, 2.946, 22.725], [0.655, 7.984, 18.728], [4.066, 5.705, 24.487], [0.564, 1.828, 23.018], [4.08, 8.513, 24.547], [5.926, 0.528, 16.93], [0.633, 6.88, 20.879], [5.819, 4.415, 24.115], [7.573, 8.514, 24.545], [5.824, 8.198, 22.724], [4.006, 8.239, 19.407], [8.897, 1.614, 18.738], [9.317, 5.674, 22.54], [2.311, 5.449, 20.347], [0.791, 2.66, 16.882], [9.327, 9.666, 24.116], [9.327, 8.196, 22.732], [4.041, 6.881, 20.931], [4.042, 1.703, 20.842], [7.478, 9.698, 20.274], [0.578, 8.511, 24.553], [7.785, 4.406, 19.955], [4.162, 2.966, 19.152], [0.384, 4.435, 17.797], [7.569, 1.83, 23.014], [5.826, 9.663, 24.116], [7.562, 6.769, 20.854], [5.244, 9.647, 18.431], [5.821, 0.421, 22.533], [7.565, 5.706, 24.492], [7.574, 7.081, 23.02], [4.07, 0.454, 24.489], [2.315, 2.942, 22.735], [9.322, 0.421, 22.529], [2.31, 5.67, 22.537], [9.916, 9.438, 19.303], [4.882, 0.024, 15.247], [4.132, 4.394, 20.612], [5.438, 6.835, 18.789], [0.568, 5.703, 24.497], [2.325, 9.664, 24.121], [7.467, 1.642, 20.968], [9.316, 2.948, 22.727], [2.488, 6.805, 18.81], [7.919, 0.057, 12.629], [5.028, 6.751, 14.654], [2.53, 4.13, 18.641], [7.642, 8.091, 18.395], [9.855, 0.275, 16.591], [7.341, 9.797, 16.491], [8.404, 3.43, 14.671], [2.4, 1.886, 16.987], [0.395, 8.422, 16.884], [3.257, 10.24, 14.612], [8.927, 4.088, 17.246], [3.971, 2.699, 16.826], [1.23, 5.459, 16.418], [7.172, 8.287, 14.339], [0.565, 7.182, 14.719], [7.044, 2.168, 16.516], [3.92, 5.493, 16.768]]}, "structure_after_r2SCAN": {"cell_angstrom": [10.5, 10.5, 30.0], "elements": "Si O Si O O O O O O Si O O Si O O O Si O O O Si O O O Si O O O O O Si O Si Si Si Si Si Si O O O O O Si Si O O O Si O O Si O Si Si O O Si O Si O O O O Si O O O O O Si O O O O Hf O O O O Hf O O Hf O Hf Hf O O O O O Hf O Hf O Hf O Hf Hf Hf O Hf O Hf O Hf O Hf O O Hf O O Hf O Hf O O O O O O Hf Hf Hf Hf O O O O Hf O O O O O O O O O Hf O O O O O O Ba Ba O Ba Ti O Ti O O O Ba Ba O Ba", "tags": "110101100111101110000000111110101111000111001001001010011001101110010001122221121222121211112112111212122211222112112211121112211222222211112212111111111111111111", "positions_angstrom": [[0.934, 3.572, 11.487], [9.823, 1.314, 13.932], [9.562, 9.841, 6.735], [10.477, 7.124, 11.732], [8.583, 8.67, 6.127], [1.245, 2.11, 12.13], [2.96, 0.251, 12.863], [3.155, 3.699, 8.29], [9.185, 4.072, 6.03], [3.406, 5.335, 11.729], [2.45, 0.418, 10.246], [10.525, 9.899, 11.931], [7.884, 7.72, 9.894], [2.905, 9.26, 8.022], [4.077, 8.826, 10.273], [5.801, 3.343, 10.145], [2.695, 9.42, 9.643], [1.441, 1.63, 7.725], [7.373, 2.01, 6.209], [2.531, 6.176, 7.74], [7.741, 3.559, 6.661], [5.068, 5.57, 8.019], [2.299, 7.861, 5.799], [6.284, 1.317, 8.481], [9.583, 10.431, 13.206], [1.214, 3.185, 9.964], [9.185, 8.675, 10.066], [3.773, 2.275, 11.423], [5.833, 0.086, 11.163], [8.574, 0.166, 7.751], [5.356, 9.044, 11.217], [7.752, 3.458, 8.316], [4.177, 7.522, 13.651], [6.945, 2.517, 9.359], [5.142, 3.074, 11.61], [7.048, 1.006, 11.725], [7.122, 0.737, 7.224], [2.515, 6.272, 6.122], [0.587, 4.054, 7.745], [3.073, 8.361, 14.511], [6.266, 2.257, 12.5], [3.495, 5.601, 10.141], [2.121, 0.061, 5.821], [1.067, 1.28, 6.156], [9.33, 5.907, 11.792], [4.037, 5.784, 5.645], [10.129, 0.573, 5.822], [1.4, 8.56, 10.103], [3.575, 5.255, 8.574], [0.416, 9.106, 7.246], [4.726, 4.511, 12.231], [7.108, 8.424, 6.825], [10.031, 4.39, 11.63], [5.492, 5.781, 6.459], [1.964, 9.177, 6.696], [6.627, 8.112, 10.849], [5.03, 8.637, 12.764], [1.657, 3.068, 8.462], [7.347, 8.009, 8.385], [2.554, 1.229, 11.668], [8.369, 6.251, 10.468], [6.373, 9.893, 6.666], [3.307, 6.704, 12.554], [2.037, 4.583, 12.099], [10.536, 8.588, 10.975], [0.985, 2.749, 5.447], [1.237, 5.369, 5.574], [7.835, 1.761, 10.506], [6.233, 7.219, 6.193], [6.572, 4.59, 6.133], [0.334, 4.105, 6.144], [8.67, 5.947, 13.241], [5.937, 1.528, 18.684], [2.428, 8.116, 22.625], [0.666, 3.183, 24.44], [4.177, 7.003, 22.911], [5.923, 5.596, 22.426], [2.818, 1.291, 18.579], [4.29, 9.56, 20.715], [7.682, 0.376, 24.377], [5.984, 0.218, 20.315], [4.173, 3.187, 24.438], [0.672, 0.374, 24.382], [4.171, 1.752, 22.913], [2.228, 0.421, 15.749], [0.677, 7.0, 22.918], [9.437, 5.564, 20.359], [7.669, 3.186, 24.436], [9.887, 6.312, 18.502], [5.804, 4.104, 18.492], [0.698, 1.114, 20.731], [0.53, 4.36, 19.887], [9.42, 4.335, 24.013], [9.582, 9.177, 14.2], [5.993, 5.444, 20.181], [2.416, 0.339, 22.428], [9.252, 0.382, 20.264], [2.29, 9.196, 19.185], [7.665, 2.935, 18.331], [2.419, 4.335, 24.013], [2.521, 0.299, 20.351], [5.921, 2.867, 22.618], [0.767, 7.903, 18.63], [4.17, 5.626, 24.379], [0.667, 1.749, 22.911], [4.184, 8.435, 24.44], [6.041, 0.433, 16.836], [0.736, 6.806, 20.761], [5.922, 4.336, 24.007], [7.677, 8.435, 24.438], [5.928, 8.119, 22.616], [4.105, 8.161, 19.304], [9.023, 1.504, 18.636], [9.42, 5.595, 22.432], [2.41, 5.371, 20.258], [0.828, 2.596, 16.794], [9.43, 9.588, 24.009], [9.431, 8.117, 22.624], [4.136, 6.802, 20.82], [4.142, 1.622, 20.731], [7.574, 9.617, 20.166], [0.682, 8.432, 24.445], [7.891, 4.325, 19.883], [4.258, 2.888, 19.053], [0.46, 4.372, 17.729], [7.673, 1.751, 22.907], [5.93, 9.585, 24.008], [7.662, 6.695, 20.736], [5.338, 9.545, 18.292], [5.925, 0.343, 22.426], [7.668, 5.628, 24.385], [7.677, 7.002, 22.912], [4.174, 0.376, 24.381], [2.418, 2.863, 22.628], [9.426, 0.342, 22.421], [2.414, 5.591, 22.43], [10.011, 9.341, 19.186], [4.98, 0.015, 15.143], [4.219, 4.314, 20.502], [5.532, 6.737, 18.688], [0.671, 5.624, 24.39], [2.429, 9.585, 24.013], [7.569, 1.574, 20.832], [9.42, 2.87, 22.62], [2.592, 6.711, 18.7], [7.996, 0.051, 12.59], [5.129, 6.695, 14.589], [2.597, 4.026, 18.543], [7.74, 7.994, 18.311], [9.958, 0.181, 16.535], [7.448, 9.701, 16.381], [8.581, 3.376, 14.736], [2.471, 1.879, 16.907], [0.542, 8.35, 16.779], [3.341, 10.21, 14.573], [8.992, 4.011, 17.216], [4.041, 2.69, 16.715], [1.292, 5.356, 16.304], [7.282, 8.198, 14.272], [0.671, 7.116, 14.651], [7.17, 2.072, 16.454], [3.989, 5.416, 16.702]]}, "run_times": ["melt and quench of 2 cells with the learned potential PET-MAD, 64 runs (162 atoms): 2,388 to 5,431 s each on 4 vCPUs (AMD EPYC, Intel Xeon).", "r²SCAN relaxation, 127 runs (162 atoms): 102 to 823 s each on 16 vCPUs (AMD EPYC, Intel Xeon).", "HSE06 single point, 4 runs (162 atoms): 502 to 1,070 s each on 16 vCPUs (AMD EPYC, Intel Xeon)."]}